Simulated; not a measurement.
{"formula": "La3Ni7Au2", "space_group": "R-3m", "property": "Bader charges", "method": {"name": "r²SCAN, with Bader's analysis of the density", "program": "our DFT code", "known_error": "In our tests on over 100 crystals, our DFT code's and VASP's mean charges of an element differed by 0.01 e in the median, and by about 0.3 e at most, in perchlorates, where our DFT code's match a calculation with all the electrons."}, "notes": ["Sites are numbered by element in the order of the structure's list, and are given only where an element's atoms differ by 0.05 e or more.", "A Bader charge is not an oxidation state: in a salt it's usually smaller, and in an alloy it also counts how the atoms share the space.", "Our own script averages the atoms' charges, and gives any maximum of the density on a bond between two like atoms of a non-metal or metalloid to those atoms.", "Electrons between the atoms, as in an electride, count as an atom's unless the density has a maximum there.", "The values leave out spin–orbit coupling."], "structure": {"cell": {"a": 5.213, "c": 25.259}, "sites": [["La", "3a", 0, 0, 0], ["La", "6c", 0, 0, 0.1391], ["Ni", "3b", 0, 0, 0.5], ["Ni", "18h", 0.1653, 0.8347, 0.4197], ["Au", "6c", 0, 0, 0.3327]], "relaxed_in": "r²SCAN", "starting_structure": "a calculated one from the Alexandria database"}, "values": {"mean_charges_e": {"La": 1.32, "Ni": -0.36, "Au": -0.7}, "charges_of_unlike_sites_e": {"La1": 1.56, "La2": 1.2, "Ni1": -0.47, "Ni2": -0.35}, "mean_basin_volumes_Å3": {"La": 19.9, "Ni": 14.2, "Au": 19.4}}, "ground_state": {"method": "r²SCAN", "program": "our DFT code", "energy_above_hull_meV_per_atom": 111, "magnetic_order": "none"}, "run_times": {"this_property": ["Our DFT code, r²SCAN single point with Bader charges (12 atoms, 500 k-points): 82 s on 4 vCPUs (Intel Xeon)."]}}